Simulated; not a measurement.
{"property": "XPS core-level shifts at a defect", "host": "zinc-blende AlAs", "formula": "AlAs", "space_group": "F-43m", "defect": "a vacancy of As next to an interstitial H", "symbol": "v_As–H_i(+2)", "charge": 2, "series": ["Core-level shifts of the host's atoms around an interstitial guest next to a vacancy of As in zinc-blende AlAs"], "method": "Every value is calculated by DFT, and not measured, in the plane-wave PAW program VASP 6.6.1. The cell has 216 sites, on a lattice from r²SCAN in our DFT code, with one mean-value k-point, a cutoff of 320 eV and the PAW files Al_GW, As_GW and H. The start is the lowest state of this charge in an earlier search of many sites, shapes and spins, in r²SCAN and HSE06. Its relaxation is in the meta-GGA r²SCAN, as a closed shell. That state's bonds, charges and core levels are used to choose at most three atoms, within 5.5 Å of the defect. On that structure, r²SCAN, the screened hybrid HSE06 and the GGA PBEsol give each one's binding energy as the difference of two total energies (ΔSCF), without and with a whole core hole. Its electron leaves the cell, the valence electrons relax, and the atoms and the other core electrons are held. The hole has no spin, and there is no spin–orbit coupling. Such an energy holds a constant of the PAW file, so only its shift is given, from a reference in the same supercell. Our own code aligns each cell with the perfect one by its far atoms' core levels, and takes out the potential of a charged defect's images, as Kumagai and Oba's point charges (Phys. Rev. B 89, 195205) in the crystal's calculated static permittivity. Bader charges are from critic2, with the smooth valence density summed in the whole density's basins, so they can differ from all-electron ones. The warm-ups start from neutral atoms' density, which in a charged cell draws a harmless warning from VASP's mixer (BRMIX).", "definitions": "A positive shift is to a higher binding energy. It's that between two peaks of one sample, with one Fermi level, in the limit of few defects. A defect that moves the Fermi level also moves all the peaks together, which isn't counted. A charged defect's own potential is counted, with no screening by free carriers or by a nearby defect of the other sign. The initial-state part is from the Kohn–Sham core level in the ground state, and the screening part is the rest, which is negative where the electrons screen the hole better than at the reference. The final state is the one that an SCF with a closed shell reached, and there are no satellites, widths or intensities. Few atoms lie beside a dilute defect, so a shift doesn't show that its peak could be seen. A small v is a vacancy.", "lab_check": "This method missed its lab check, whose mark was a mean miss of 25%. On 36 shifts of a host's atom with one or two known bonds changed, r²SCAN's mean miss was 0.63 eV, or 56% of the measured shifts' mean size (59% in HSE06 and 52% in PBEsol). Of the 34 that were measured at 0.3 eV or more, it gave 33 the right sign and 1 almost no shift, but it gave the smaller shift of Si–H in silicon the wrong sign. All are lines of O, C, Si, Ge or As, so no metal's line was checked, and none was measured at a lone defect in a bulk crystal. They are of the same bond at a surface, at an interface or in a film, where its strain, screening and charge differ. Our shift was too large in 13 of the 14 where our defect was charged (mostly O–H), and too small in 15 of the 22 where it was neutral. On 6 shifts between two forms of a guest, mostly in heavily doped or implanted samples, r²SCAN's mean miss was 2.55 eV (89%), with every sign right. Most of that miss is from two shifts in SiO₂ between forms of opposite charge, which it made about 2.5 times too large.", "known_error": "In our tests in r²SCAN, a cell about twice as large moved 35 shifts at 16 charged defects by a mean 0.02 eV (1.5% of their mean size) and at most 0.08, and 12 shifts at 6 neutral ones by a mean 0.04 eV (6%) and at most 0.15, at a deep defect in silicon. A cutoff of 600 eV with harder PAW files for the light elements moved 20 shifts by a mean 0.01 eV (0.7%). Like atoms' core levels in the perfect cells differ by up to 0.04 eV, and mostly by under 0.01, so a shift of under 0.1 eV means little. Searching 61 defects again, with three times the random moves, found a lower state at 7 of their 183 stable charges (4%).", "notes": ["H has no core level.", "With one k-point, atoms that should be alike beside a deep defect in silicon can differ in their places and shifts, and the most shifted of them is the one given. This host has shown the same error.", "In our tests on a few gas molecules, the frozen core of this PAW file for Al put two Al 2p shifts a mean 0.15 eV (12%) off all-electron ΔSCF's in PySCF.", "This PAW file for As freezes the shallow 3d shell that holds the hole, which can put its shifts off, above all beside O or F. "], "lines": [{"line": "Al 2p", "atom": "Al2", "which": "the Al whose bonds the defect changes most, or one of several such, which is on or near a site of its own, 1.7 Å from the nearest part of the defect", "neighbours_in_r²SCAN": "1 H at 1.66 Å and 3 As at 2.46 to 2.47 Å", "Bader_charge_in_r²SCAN_e": 2.04, "against": "the line of Al in the perfect crystal", "shift_eV": {"r²SCAN": 0.47, "HSE06": 0.47, "PBEsol": 0.43}, "agreement_between_methods": "The three methods agree on the sign. They span 0.04 eV, or 9% of their mean size.", "parts_in_r²SCAN_eV": {"initial_state": 0.35, "screening": 0.12}, "alignment_and_images_included_in_r²SCAN_eV": 0.41, "reference_sites_in_r²SCAN": [{"neighbours": "4 As at 2.46 Å", "Bader_charge_e": 1.99}]}, {"line": "As 3d", "atom": "As10", "which": "of the As at and around the defect, the one with the largest initial-state shift, which is on or near a site of its own, 4.0 Å from the nearest part of the defect", "neighbours_in_r²SCAN": "4 Al at 2.40 to 2.50 Å", "Bader_charge_in_r²SCAN_e": -1.98, "against": "the line of As in the perfect crystal", "shift_eV": {"r²SCAN": 0.8, "HSE06": 0.8, "PBEsol": 0.73}, "agreement_between_methods": "The three methods agree on the sign. They span 0.07 eV, or 9% of their mean size.", "parts_in_r²SCAN_eV": {"initial_state": 0.82, "screening": -0.02}, "alignment_and_images_included_in_r²SCAN_eV": 0.39, "reference_sites_in_r²SCAN": [{"neighbours": "4 Al at 2.46 Å", "Bader_charge_e": -1.99}]}, {"line": "Al 2p", "atom": "Al5", "which": "of the Al at and around the defect, the one with the largest initial-state shift, which is on or near a site of its own, 2.9 Å from the nearest part of the defect", "neighbours_in_r²SCAN": "3 As at 2.39 to 2.40 Å", "Bader_charge_in_r²SCAN_e": 1.9, "against": "the line of Al in the perfect crystal", "shift_eV": {"r²SCAN": 1.21, "HSE06": 1.29, "PBEsol": 1.13}, "agreement_between_methods": "The three methods agree on the sign. They span 0.16 eV, or 13% of their mean size.", "parts_in_r²SCAN_eV": {"initial_state": 1.24, "screening": -0.03}, "alignment_and_images_included_in_r²SCAN_eV": 0.4, "reference_sites_in_r²SCAN": [{"neighbours": "4 As at 2.46 Å", "Bader_charge_e": 1.99}]}], "structure_in_r²SCAN": {"shape": "One H lies between the sites, with 1 Al at 1.66 Å. A 4-fold site of As is empty, 0.70 Å from the H.", "largest_force_eV_per_Å": 0.03, "triplet_above_the_closed_shell_at_this_structure_and_k_point_eV": 1.69, "nearest_and_most_shifted_atoms": {"columns": "atom, x, y and z (Å from the defect's middle), Bader charge (e), and initial-state shift (eV; Al 2p and As 3d) from its own site in the perfect crystal, or for one of the defect's own atoms from its reference", "rows": ["H1 0.198 0.203 -0.204 -0.73 –", "Al2 1.164 1.161 -1.158 +2.04 +0.35", "Al3 -1.881 1.513 1.889 +1.89 +1.23", "Al4 -1.885 -1.888 -1.511 +1.89 +1.23", "Al5 1.521 -1.896 1.897 +1.90 +1.24", "As6 -0.192 2.615 -2.613 -1.99 +0.46", "As7 2.620 -0.197 -2.611 -1.99 +0.47", "As8 2.620 2.615 0.200 -1.99 +0.47", "As9 -3.045 -0.234 3.050 -1.99 +0.82", "As10 -3.047 -3.056 0.235 -1.98 +0.82", "As11 -0.229 -3.054 3.057 -1.99 +0.81", "As12 2.669 -3.065 0.158 -1.99 +0.76", "As13 -3.058 2.666 0.159 -1.99 +0.75", "As14 -0.153 -3.065 -2.665 -1.98 +0.76", "As15 2.672 -0.158 3.065 -1.99 +0.76", "As16 -0.149 2.667 3.065 -1.98 +0.76"]}, "primitive_cell_Å": ["2.8394 -2.8394 0.0000", "-2.8394 0.0000 -2.8393", "2.8394 2.8394 0.0000"], "supercell_matrix": [[-3, -6, -3], [-3, 0, 3], [-3, 0, -3]], "nearest_image_Å": 17}, "run_times": ["r²SCAN relaxation in VASP, with core levels and a triplet's single point (216 atoms): 1,452 s on 16 vCPUs (AMD EPYC).", "r²SCAN relaxation of the perfect cell in VASP, with core levels (216 atoms): 472 s on 16 vCPUs (AMD EPYC).", "r²SCAN single point in VASP, and its Bader charges in critic2, 2 runs (216 atoms): 317 to 489 s each on 16 vCPUs (AMD EPYC, Intel Xeon).", "r²SCAN single points without a core hole and with each, in VASP, from a semilocal warm-up, 3 runs (216 atoms): 641 to 963 s each on 16 vCPUs (AMD EPYC, Intel Xeon).", "HSE06 single point without a core hole, in VASP, from a semilocal warm-up, 2 runs (216 atoms): 947 to 1,853 s each on 16 vCPUs (AMD EPYC, Intel Xeon).", "HSE06 single point with a core hole, in VASP, from a semilocal warm-up, 5 runs (216 atoms): 1,364 to 1,848 s each on 16 vCPUs (AMD EPYC, Intel Xeon).", "PBEsol single points without a core hole and with each, in VASP, from a semilocal warm-up, 3 runs (216 atoms): 235 to 758 s each on 16 vCPUs (AMD EPYC).", "PBEsol single point without a core hole, in VASP, from a semilocal warm-up (216 atoms): 310 s on 16 vCPUs (AMD EPYC)."]}